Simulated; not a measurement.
{"formula": "Y3InN2", "space_group": "P6_3/mmc", "property": "plasma frequency and Fermi velocity", "method": {"name": "r²SCAN", "program": "The DFT code and BoltzTraP2 26.3.1", "known_error": "In our tests on 28 metals, its plasma frequencies missed the measured ones by 13% in the median and were mostly too high, most of all in the magnets Fe and FeSn, at 1.7 and 2.6 times the measured."}, "notes": ["BoltzTraP2 interpolated the bands from 3458 irreducible k-points. The sums over the Fermi surface are at 300 K, without spin–orbit coupling. The plasma frequency is Drude's, unscreened. All electrons are taken to have one mean free path λ, which isn't calculated. Correlations that make electrons heavier are left out."], "structure": {"cell": {"a": 3.504, "c": 21.395}, "sites": [["Y", "2a", 0, 0, 0], ["Y", "4f", "1/3", "2/3", 0.1271], ["In", "2b", 0, 0, 0.25], ["N", "4f", "1/3", "2/3", 0.568]], "relaxed_in": "r²SCAN", "starting_structure": "a calculated one from the Open Quantum Materials Database"}, "values": {"plasma_frequency_eV": 3.88, "rms_fermi_velocity_1e5_m_per_s": 5.75, "resistivity_times_mean_free_path_1e-16_ohm_m2": 19.6, "lowest_plasma_frequency_eV": 1.08, "highest_plasma_frequency_eV": 4.69, "resistivity_times_mean_free_path_along_best_axis_1e-16_ohm_m2": 13.5, "resistivity_times_mean_free_path_along_worst_axis_1e-16_ohm_m2": 187}, "ground_state": {"method": "r²SCAN", "program": "dft", "energy_above_hull_meV_per_atom": 49, "magnetic_order": "none"}, "notes_on_the_results": {"notes": ["The plasma frequency is 4.69 eV in the ab plane and 1.08 along c, with a root mean square of 3.88.", "The resistivity times λ is 13.5 × 10⁻¹⁶ Ω m² in the ab plane and 187 along c, with a harmonic mean of 19.6."]}, "run_times": {"this_property": ["r²SCAN single point with band energies (12 atoms, 242 k-points, bands at 42 k-points): 14 s on 4 vCPUs (AMD EPYC).", "r²SCAN single point with band energies, 11 runs (12 atoms, 242 k-points): from 8 s (bands at 80 k-points) to 39 s (bands at 1,729 k-points) on 16 vCPUs (AMD EPYC), summing to 3.4 min.", "BoltzTraP2, band interpolation and Boltzmann transport, 5 runs (12 atoms, 4 bands): from 4 s (42 irreducible k-points) to 14 s (1,260 irreducible k-points) on 4 vCPUs (Intel Xeon), summing to 35 s.", "BoltzTraP2, band interpolation and Boltzmann transport (12 atoms, 4 bands, 3,458 irreducible k-points): 72 s on 32 vCPUs (Intel Xeon).", "Together these used 95 vCPU-minutes."]}}